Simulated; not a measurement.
{"formula": "MgZn3S4", "space_group": "P-43m", "property": "large polarons", "method": {"name": "r²SCAN, by Fröhlich's model and Feynman's solution of it, from the band masses, the Born charges and the vibrations at Γ", "program": "dft", "known_error": "In our tests on six simple semiconductors and halides, the electrons' coupling lay within 20% of the value that follows from measurements in five (listed by Devreese, arXiv:cond-mat/0004497) and was half of it in CuCl (whose measured phonon we took from memory), and holes, edges of d or f bands and compounds of Pb, Bi or Po weren't tested."}, "notes": ["Masses are in electron masses, at the polar phonons' energy from each band edge, and α is the Fröhlich coupling. The model leaves out short-range forces, which can trap a carrier whatever its α.", "The remaining notes are on the crystal's structure and ground state.", "The gap in r²SCAN is typically 20 to 30% too narrow, by our tests."], "values": {"electron_frohlich_coupling": 0.621, "electron_polaron_binding_meV": 28, "electron_polaron_mass_m_e": 0.24, "hole_frohlich_coupling": 1.28, "hole_polaron_binding_meV": 58, "hole_polaron_mass_m_e": 1.2, "mean_longitudinal_polar_phonon_meV": 44}, "structure": {"cell": {"a": 5.458}, "sites": [["Mg", "1a", 0, 0, 0], ["Zn", "3c", 0, 0.5, 0.5], ["S", "4e", 0.2562, 0.2562, 0.2562]], "relaxed_in": "r²SCAN", "starting_structure": "a calculated one from the Materials Project"}, "ground_state": {"method": "r²SCAN", "program": "dft", "energy_above_hull_meV_per_atom": 19, "magnetic_order": "none"}, "notes_on_the_results": {"notes": ["ε∞ is 4.97 and ε₀ is 7.98, and 1/ε∞ − 1/ε₀, as a mean over directions, is 0.0759. The longitudinal polar modes that screen most lie between 40 and 49 meV.", "Electrons, at Γ: the conductivity mass is 0.22, and α uses ⟨√m⟩² = 0.22. Summed over the polar modes, α is 0.62, and with a mean phonon of 44 meV the length √(ħ/2mω) is 20.0 Å. The polaron is bound by 27.7 meV, and its mass is 0.24.", "Holes, at Γ: the conductivity mass is 0.97, and α uses ⟨√m⟩² = 0.92, over 3 bands. Summed over the polar modes, α is 1.28, and with a mean phonon of 44 meV the length √(ħ/2mω) is 9.7 Å. The polaron is bound by 57.7 meV, and its mass is 1.2. By direction and band, the masses run from about 0.19 to 3.6 or more, so one mass stands for them only roughly."]}, "run_times": {"this_property": ["r²SCAN DFPT Γ-point phonons, permittivity and Born charges with their ground state (8 atoms, 5×5×5 k-mesh, further k-points of its own for the field's response): 27 s on 16 vCPUs (Intel Xeon).", "r²SCAN single point with band energies (8 atoms, 54 k-points, bands at 49 k-points): 11 s on 4 vCPUs (AMD EPYC).", "Together these used 7.9 vCPU-minutes."]}}